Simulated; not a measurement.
{"formula": "NiRh6Ga5", "space_group": "Immm", "property": "Bader charges", "method": {"name": "r²SCAN, with Bader's analysis of the density", "program": "our DFT code", "known_error": "In our tests on over 100 crystals, our DFT code's and VASP's mean charges of an element differed by 0.01 e in the median, and by about 0.3 e at most, in perchlorates, where our DFT code's match a calculation with all the electrons."}, "notes": ["A Bader charge is not an oxidation state: in a salt it's usually smaller, and in an alloy it also counts how the atoms share the space.", "Our own script averages the atoms' charges, and gives any maximum of the density on a bond between two like atoms of a non-metal or metalloid to those atoms.", "Electrons between the atoms, as in an electride, count as an atom's unless the density has a maximum there.", "The remaining notes are on the crystal's structure and ground state.", "r²SCAN can give a metal moments that are too large, or that the real one lacks, and can choose the wrong order."], "structure": {"cell": {"a": 4.226, "b": 5.974, "c": 12.667}, "sites": [["Ni", "2a", 0, 0, 0], ["Rh", "4h", 0, 0.2465, 0.5], ["Rh", "8l", 0, 0.2526, 0.1682], ["Ga", "2d", 0.5, 0, 0.5], ["Ga", "4i", 0, 0, 0.3323], ["Ga", "4j", 0.5, 0, 0.1609]], "relaxed_in": "r²SCAN", "starting_structure": "a calculated one from the Alexandria database"}, "values": {"mean_charges_e": {"Ni": 0.29, "Rh": -0.61, "Ga": 0.68}, "mean_basin_volumes_Å3": {"Ni": 10.6, "Rh": 16.0, "Ga": 10.7}}, "ground_state": {"method": "r²SCAN", "program": "our DFT code", "energy_above_hull_meV_per_atom": 0, "magnetic_order": "antiferromagnetic"}, "run_times": {"this_property": ["Our DFT code, r²SCAN single point with Bader charges (24 atoms, 270 k-points, spin-polarised): 83 s on 16 vCPUs (Intel Xeon)."]}}